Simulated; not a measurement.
{"formula": "ZnTa2O6", "space_group": "Pbcn", "property": "point defect", "of": {"defect": "Ta on Zn's site"}, "method": {"name": "DD-RSH-CAM supercell at one k-point, with the atoms held where r²SCAN left them after a search in PBEsol, and corrected for its size", "program": "VASP 6.6.1, with our DFT code for the band gap and the permittivities, and pydefect 0.10.1 for the correction", "known_error": "This sort of defect wasn't checked systematically, but donors' levels deeper than 0.1 eV were 0.4 eV from measured ones on average, and anion vacancies' 0.2 eV."}, "notes": ["Charges from +3 to +1 were calculated, in a supercell of 144 atoms whose images lie 10.1 Å apart. There, at one mean-value k-point, away from Γ, VASP relaxed eleven defect structures with PBEsol, and then, with r²SCAN, the best at each charge that the defect held. A relaxation stops, often at its first step in the second functional, once it is predicted to gain under 4 meV more in the first or 8 meV in the second, and that gain is counted. One that runs out of steps may have up to 50 meV left. The size correction (after Kumagai and Oba) uses a static permittivity of 27 to 52 by axis.", "Where Ta has a partly filled d or f shell, its levels are less sure, since its structures and spins come from semilocal functionals, and a hybrid too can misplace such a shell.", "Only the nearest neighbours are listed, so longer bonds may be left out.", "The remaining notes are on the crystal's structure and ground state.", "In a wide-gap oxide of Ti, V, Nb, Ta, Mo or W, the gap in r²SCAN is typically 0 to 15% below the measured edge of absorption, by our tests."], "caution": "Some of these results are doubtful; see the notes after them.", "values": {"host_band_gap_eV": 5.76, "stable_charges": null, "transition_levels": [{"charges": "+3/+1", "above_valence_band_eV": 4.77, "below_conduction_band_eV": 0.99}, {"charges": "+1/0", "above_valence_band_eV": null, "below_conduction_band_eV": null}]}, "structure": {"cell": {"a": 4.707, "b": 17.119, "c": 5.059}, "sites": [["Zn", "4c", 0, 0.1022, 0.25], ["Ta", "4c", 0, 0.444, 0.25], ["Ta", "4c", 0, 0.7802, 0.25], ["O", "8d", 0.2187, 0.4646, 0.5719], ["O", "8d", 0.2299, 0.1286, 0.5987], ["O", "8d", 0.239, 0.2106, 0.0738]], "relaxed_in": "r²SCAN", "starting_structure": "a measured one from the Crystallography Open Database"}, "ground_state": {"method": "r²SCAN", "program": "our DFT code", "energy_above_hull_meV_per_atom": 0, "magnetic_order": "none"}, "notes_on_the_results": {"notes": ["VASP then ran DD-RSH-CAM on four of the defect's structures and on the perfect cell, with the atoms held. Those are the states that were stable in r²SCAN or might become so, with any other spin that lay lowest in PBEsol but that neither of the two could hold, and the hybrid hasn't tested any other charge. The valence-band top is the perfect cell's highest level, moved by r²SCAN's step from its k-point to the true top, and the gap of 5.8 eV is DD-RSH-CAM's by our DFT code. These values leave out spin–orbit coupling, which narrows the ground state's gap by 0.09 eV. DD-RSH-CAM's share of exact exchange falls from 100% at short range to 20% at long range, which is the inverse of the crystal's electronic permittivity, and is half way between at 0.3 Å. Where a band edge is made of d levels whose shell isn't full, DD-RSH-CAM's gap can be far too wide: by 1 to 3 eV in the monoxides from MnO to NiO (Liu et al., 2020, J. Phys.: Condens. Matter 32, 015502). In our tests it is 0.7 eV too wide in TiO₂, whose shell is empty, and in LiCoO₂, whose cobalt has no moment, it is 6.5 eV where HSE06 gives 4.2.", "The study in r²SCAN has these doubts. No charge more negative than +1 was calculated. The defect may rearrange again to take more carriers, so which of those are stable isn't known. The hybrid ran only on its structures, so a level beside a charge of 0 isn't settled here either.", "As the Fermi level rises through the gap, the defect's charge seems to go from +3 to +1, then 0. (+3/+1) lies 4.77 eV above the valence-band top and 0.99 eV below the conduction-band bottom. It takes more than one electron at once (negative U), and there the charge +2 lies 0.10 eV higher. (+1/0) isn't settled: at a charge of 0, its electron might trap itself in so polar a crystal, and no distortion that would trap it was calculated. It isn't known whether the defect can turn negative.", "Counting from the valence-band top, the study from r²SCAN's energies, in HSE06's gap of 4.7 eV, has (+3/+1) at 4.17 eV; (+1/0) not settled. That puts (+3/+1) 0.49 eV below HSE06's conduction-band bottom. Not all of that study's levels are settled.", "At a charge of +3, it has 6 O at 1.90 to 2.14 Å, where Zn had 6 O at 1.97 to 2.35 Å. At a charge of +1, it has 6 O at 1.92 to 2.14 Å, where Zn had 6 O at 1.97 to 2.35 Å, and lies 0.3 Å off the site.", "At a charge of +3, DD-RSH-CAM leaves a force of 1.0 eV/Å, net of any in the perfect cell, on an atom, so that state might gain up to some tenths of an eV by relaxing."]}, "run_times": {"this_property": ["Our DFT code, r²SCAN DFPT permittivity and Born charges with their ground state (36 atoms, 24 k-points, further k-points of its own for the field's response): 33 s on 16 vCPUs (AMD EPYC).", "Our DFT code, RPA@r²SCAN dielectric matrix at one q-point with its ground state (36 atoms, 4 k-points, 1,701 empty bands, 150 eV screening cutoff): 1.9 min on 16 vCPUs (AMD EPYC).", "Our DFT code, DD-RSH-CAM single point (36 atoms, 18 k-points): 2.2 min on 16 vCPUs (AMD EPYC).", "Our DFT code, DD-RSH-CAM's screened stand-in single point with band energies (36 atoms, 18 k-points, bands at 5 k-points): 4.8 min on 16 vCPUs (AMD EPYC).", "Our DFT code, r²SCAN single point (36 atoms, 24 k-points): 17 s on 4 vCPUs (AMD EPYC).", "Our DFT code, HSE06 single point with band energies (36 atoms, 18 k-points, bands at 5 k-points): 3.6 min on 16 vCPUs (AMD EPYC).", "Our DFT code, r²SCAN single point with band energies (36 atoms, 50 k-points, bands at 4 k-points): 11 s on 16 vCPUs (AMD EPYC).", "Our DFT code, r²SCAN DFPT Γ-point phonons, permittivity and Born charges with their ground state (36 atoms, 24 k-points, further k-points of its own for the field's response): 2.3 min on 16 vCPUs (AMD EPYC).", "pydefect, finite-size charge corrections, 23 runs: 2 to 14 s each on 4 vCPUs (AMD EPYC), summing to 1.7 min.", "Its runs, timed or not, include those on the perfect crystal, and the semilocal search for the defect's structures."]}}